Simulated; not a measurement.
{"formula": "Ba3SiS5", "space_group": "Pnma", "property": "phonon spectrum", "method": {"name": "harmonic phonons by finite displacements in r²SCAN+rVV10", "program": "The DFT code for the forces and phonopy 4.13 for the interpolation, with our own scripts for the force constants and sums", "known_error": "In our tests of r²SCAN on insulators without moments, the highest optical frequency at Γ, without any longitudinal shift, was typically 1.3% from the measured one (91 crystals) and the entropy at 298 K 1.2% (62), with nine in ten within about 6 and 4%, but one soft polar mode was 30% too low."}, "notes": ["The force constants are from frozen waves at 8 distinct wavevectors, on a superlattice that is at least 17 Å across.", "The LO–TO splitting is from Born charges and ε∞ found by perturbation theory with r²SCAN.", "The optical frequencies at Γ are without the shift of the longitudinal modes.", "The sums over the modes are given whether or not the crystal survives to each temperature, and leave out anharmonicity and thermal expansion.", "An instability between the calculated wavevectors could be missed, as could a weak one to a uniform strain.", "The Debye temperature is that of a Debye spectrum with the same mean frequency, and can lie far from the usual one, which rests on the sound waves.", "The dispersion's lines are in the reciprocal axes of the conventional cell, and run from Γ up to the wave that doubles the primitive cell. A point with * is interpolated, which is least sure for the lowest branches, and can make a real mode imaginary. At ζ = 0 the longitudinal modes have their shift for that direction. Only the lowest and the highest modes are listed, and … stands for the rest.", "Wavevectors q are in the reciprocal axes of the conventional cell.", "The remaining notes are on the crystal's structure and ground state.", "The gap in r²SCAN+rVV10 is typically 20 to 30% too narrow, by our tests."], "values": {"has_imaginary_modes": false, "highest_frequency_cm-1": 577, "optical_frequencies_at_gamma_cm-1": [47, 50, 54, 55, 59, 60, 62, 66, 66, 68, 68, 68, 70, 72, 72, 73, 74, 76, 78, 78, 79, 80, 81, 84, 84, 86, 93, 97, 98, 98, 99, 110, 111, 112, 114, 118, 119, 119, 123, 125, 127, 128, 129, 133, 134, 134, 135, 137, 139, 140, 144, 144, 145, 148, 151, 154, 156, 156, 159, 160, 166, 166, 169, 173, 177, 182, 186, 190, 196, 198, 202, 209, 210, 210, 211, 214, 218, 250, 254, 254, 256, 257, 258, 260, 263, 264, 265, 266, 272, 418, 421, 421, 423, 517, 518, 525, 538, 540, 542, 548, 548, 549, 550, 563, 564], "highest_longitudinal_frequency_at_gamma_cm-1": 577, "frequencies_at_zone_boundary_cm-1": {"q = (1/2, 0, 0)": [31, 31, 32, 32, 55, 55, 55, 55, 62, 62, 62, 62, 67, 67, 68, 68, 71, 71, 73, 73, 76, 76, 78, 78, 79, 79, 84, 84, 94, 94, 95, 95, 98, 98, 113, 113, 116, 116, 118, 118, 123, 123, 125, 125, 129, 129, 133, 133, 135, 135, 140, 140, 140, 140, 148, 148, 150, 150, 157, 157, 159, 159, 167, 167, 167, 167, 171, 171, 184, 184, 201, 201, 205, 205, 206, 206, 212, 212, 219, 219, 252, 252, 258, 258, 259, 259, 259, 259, 265, 265, 269, 269, 420, 420, 422, 422, 522, 522, 538, 538, 541, 541, 550, 550, 550, 550, 564, 564], "q = (0, 1/2, 0)": [40, 40, 40, 40, 52, 52, 55, 55, 66, 66, 66, 66, 70, 70, 70, 70, 75, 75, 75, 75, 78, 78, 82, 82, 86, 86, 86, 86, 89, 89, 95, 95, 97, 97, 107, 107, 111, 111, 119, 119, 125, 125, 126, 126, 130, 130, 131, 131, 134, 134, 135, 135, 145, 145, 147, 147, 156, 156, 157, 157, 158, 158, 160, 160, 165, 165, 185, 185, 192, 192, 194, 194, 200, 200, 210, 210, 212, 212, 215, 215, 252, 252, 254, 254, 260, 260, 262, 262, 266, 266, 266, 266, 420, 420, 422, 422, 517, 517, 527, 527, 542, 542, 543, 543, 565, 565, 573, 573], "q = (0, 0, 1/2)": [43, 43, 43, 43, 57, 57, 59, 59, 61, 61, 65, 65, 66, 66, 71, 71, 71, 71, 74, 74, 79, 79, 80, 80, 81, 81, 84, 84, 97, 97, 97, 97, 100, 100, 106, 106, 115, 115, 119, 119, 120, 120, 122, 122, 128, 128, 131, 131, 136, 136, 140, 140, 142, 142, 144, 144, 150, 150, 154, 154, 157, 157, 160, 160, 176, 176, 184, 184, 193, 193, 200, 200, 200, 200, 207, 207, 210, 210, 212, 212, 252, 252, 254, 254, 261, 261, 264, 264, 265, 265, 265, 265, 420, 420, 422, 422, 518, 518, 527, 527, 540, 540, 548, 548, 563, 563, 565, 565], "q = (1/2, 1/2, 0)": [45, 45, 45, 45, 51, 51, 51, 51, 64, 64, 64, 64, 70, 70, 70, 70, 77, 77, 77, 77, 81, 81, 81, 81, 88, 88, 88, 88, 93, 93, 93, 93, 99, 99, 99, 99, 114, 114, 114, 114, 127, 127, 127, 127, 129, 129, 129, 129, 134, 134, 134, 134, 152, 152, 152, 152, 153, 153, 153, 153, 161, 161, 161, 161, 169, 169, 169, 169, 193, 193, 193, 193, 206, 206, 206, 206, 215, 215, 215, 215, 253, 253, 253, 253, 261, 261, 261, 261, 266, 266, 266, 266, 421, 421, 421, 421, 523, 523, 523, 523, 542, 542, 542, 542, 568, 568, 568, 568], "q = (1/2, 0, 1/2)": [47, 47, 47, 47, 55, 55, 55, 55, 62, 62, 63, 63, 68, 68, 70, 70, 70, 70, 78, 78, 79, 79, 79, 79, 85, 85, 85, 85, 91, 91, 97, 97, 99, 99, 106, 106, 115, 115, 120, 120, 122, 122, 124, 124, 127, 127, 130, 130, 136, 136, 137, 137, 142, 142, 144, 144, 152, 152, 154, 154, 161, 161, 166, 166, 167, 167, 175, 175, 194, 194, 203, 203, 204, 204, 207, 207, 209, 209, 211, 211, 252, 252, 255, 255, 263, 263, 263, 263, 264, 264, 265, 265, 421, 421, 421, 421, 522, 522, 524, 524, 540, 540, 548, 548, 562, 562, 565, 565], "q = (0, 1/2, 1/2)": [48, 48, 49, 49, 54, 54, 58, 58, 59, 59, 62, 62, 67, 67, 73, 73, 78, 78, 78, 78, 79, 79, 80, 80, 87, 87, 92, 92, 95, 95, 97, 97, 103, 103, 106, 106, 112, 112, 117, 117, 124, 124, 126, 126, 127, 127, 129, 129, 134, 134, 135, 135, 140, 140, 143, 143, 152, 152, 152, 152, 157, 157, 161, 161, 171, 171, 183, 183, 192, 192, 200, 200, 201, 201, 206, 206, 210, 210, 214, 214, 254, 254, 254, 254, 257, 257, 260, 260, 263, 263, 269, 269, 420, 420, 422, 422, 517, 517, 527, 527, 539, 539, 541, 541, 567, 567, 573, 573], "q = (1/2, 1/2, 1/2)": [52, 52, 52, 52, 53, 53, 53, 53, 62, 62, 62, 62, 68, 68, 68, 68, 77, 77, 77, 77, 83, 83, 83, 83, 91, 91, 91, 91, 95, 95, 95, 95, 103, 103, 103, 103, 117, 117, 117, 117, 123, 123, 123, 123, 128, 128, 128, 128, 134, 134, 134, 134, 141, 141, 141, 141, 152, 152, 152, 152, 160, 160, 160, 160, 173, 173, 173, 173, 200, 200, 200, 200, 206, 206, 206, 206, 208, 208, 208, 208, 255, 255, 255, 255, 258, 258, 258, 258, 266, 266, 266, 266, 421, 421, 421, 421, 522, 522, 522, 522, 540, 540, 540, 540, 570, 570, 570, 570]}, "dispersion_cm-1": {"(ζ, 0, 0)": {"ζ = 0": [0, 0, 0, 47, 50, 54, 55, 59, 60, 62, 66, 66, 68, 68, 68, 70, 72, "…", 549, 550, 552, 563, 564], "ζ = 1/4*": [16, 16, 29, 42, 44, 54, 57, 59, 60, 62, 65, 66, 68, 68, 69, "…", 549, 550, 551, 563, 564], "ζ = 1/2": [31, 31, 32, 32, 55, 55, 55, 55, 62, 62, 62, 62, 67, 67, 69, 69, 71, 71, 73, 73, 76, 76, 78, 78, 79, 79, 85, 85, 94, 94, "…", 538, 538, 541, 541, 550, 550, 550, 550, 564, 564]}, "(0, ζ, 0)": {"ζ = 0": [0, 0, 0, 47, 50, 54, 55, 59, 60, 62, 66, 66, 68, 68, 68, 70, 72, "…", 548, 550, 563, 564, 577], "ζ = 1/4*": [21, 21, 41, 49, 50, 54, 57, 57, 58, 60, 63, 65, 67, 70, 70, "…", 546, 558, 566, 567, 576], "ζ = 1/2": [40, 40, 40, 40, 52, 52, 55, 55, 66, 66, 66, 66, 69, 69, 70, 70, 75, 75, 75, 75, 78, 78, 82, 82, 86, 86, 86, 86, 89, 89, 95, 95, "…", 527, 527, 542, 542, 543, 543, 565, 565, 573, 573]}, "(0, 0, ζ)": {"ζ = 0": [0, 0, 0, 47, 50, 54, 55, 59, 60, 62, 66, 66, 68, 68, 68, 70, 72, "…", 549, 550, 563, 564, 567], "ζ = 1/4*": [22, 23, 39, 51, 51, 56, 57, 59, 59, 59, 65, 66, 67, 68, 68, 72, 72, "…", 549, 556, 564, 565, 566], "ζ = 1/2": [43, 43, 43, 43, 57, 57, 59, 59, 61, 61, 65, 65, 66, 66, 71, 71, 71, 71, 74, 74, 79, 79, 80, 80, 81, 81, 84, 84, 97, 97, "…", 527, 527, 540, 540, 548, 548, 563, 563, 565, 565]}}, "density_of_states": {"bin_width_cm-1": 40, "percent_of_modes": [1, 20, 16, 20, 9, 8, 11, 0, 0, 0, 4, 0, 1, 7, 3]}, "mean_frequency_cm-1": 194, "mean_frequency_by_element_cm-1": {"Ba": 85, "Si": 409, "S": 217}, "debye_temperature_of_the_mean_frequency_K": 373, "widest_gap_cm-1": 146, "branch_groups": [{"branches": 80, "range_cm-1": [0, 221], "kinetic_energy_percent": {"S": 52, "Ba": 45}}, {"branches": 12, "range_cm-1": [250, 272], "kinetic_energy_percent": {"S": 83, "Si": 16}}, {"branches": 4, "range_cm-1": [418, 423], "kinetic_energy_percent": {"S": 98}}, {"branches": 12, "range_cm-1": [517, 577], "kinetic_energy_percent": {"Si": 62, "S": 38}}], "zero_point_energy_meV_per_atom": 36.2, "vibrational_free_energy_meV_per_atom": {"50 K": 35, "100 K": 31, "200 K": 11, "298 K": -20, "600 K": -155, "1000 K": -393}, "vibrational_entropy_J_per_K_mol_atoms": {"50 K": 4.6, "100 K": 12.8, "200 K": 25.4, "298 K": 34.1, "600 K": 50.6, "1000 K": 63.1}, "isochoric_heat_capacity_J_per_K_mol_atoms": {"50 K": 8.3, "100 K": 15.3, "200 K": 20.6, "298 K": 22.6, "600 K": 24.3, "1000 K": 24.7}, "isochoric_specific_heat_at_298_K_J_per_g_K": 0.339, "mean_on_site_force_constant_N_per_m": {"Ba": 68, "Si": 330, "S": 118}, "rms_displacement_along_one_axis_at_298_K_Å": {"Ba": 0.106, "Si": 0.088, "S": 0.11}, "rms_displacement_along_one_axis_at_0_K_Å": {"Ba": 0.041, "Si": 0.047, "S": 0.057}, "rms_displacement_by_axis_at_298_K_Å": {"Ba": {"a": 0.107, "b": 0.098, "c": 0.112}, "Si": {"a": 0.091, "b": 0.084, "c": 0.089}, "S": {"a": 0.109, "b": 0.108, "c": 0.112}}}, "structure": {"cell": {"a": 11.941, "b": 9.478, "c": 8.545}, "sites": [["Ba", "4c", 0.0225, 0.25, 0.1128], ["Ba", "8d", 0.1815, 0.0193, 0.5763], ["Si", "4c", 0.4024, 0.25, 0.8062], ["S", "4c", 0.2266, 0.25, 0.8497], ["S", "4c", 0.2664, 0.25, 0.3178], ["S", "4c", 0.4946, 0.25, 0.0161], ["S", "8d", 0.0554, 0.5644, 0.1851]], "relaxed_in": "r²SCAN+rVV10", "starting_structure": "a measured one from the Crystallography Open Database"}, "ground_state": {"method": "r²SCAN+rVV10", "program": "dft", "energy_above_hull_meV_per_atom": 0, "magnetic_order": "none"}, "notes_on_the_results": {"notes": ["The zone's boundary is listed only where a wave doubles the cell. The softest mode there has 74% of its kinetic energy on Ba and 22% on S, and moves the atoms mostly along c. Ba moves furthest."]}, "run_times": {"this_property": ["r²SCAN+rVV10 single point, 137 runs: from 24 s (36 atoms, 32 k-points) to 1.8 min (72 atoms, 16 k-points) on 16 vCPUs, summing to 2.3 h.", "r²SCAN DFPT permittivity and Born charges with their ground state (36 atoms, 12 k-points, further k-points of its own for the field's response): 47 s on 16 vCPUs (AMD EPYC).", "phonopy, phonon spectrum and thermal properties from given force constants (36 atoms): 7 s on 4 vCPUs (AMD EPYC).", "phonopy, phonon density of states from given force constants (36 atoms): 3 s on 4 vCPUs (AMD EPYC).", "phonopy, phonon dispersion from given force constants (36 atoms): 3 s on 4 vCPUs (AMD EPYC).", "Together these used 36 vCPU-hours."]}}